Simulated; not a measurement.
{"material": "amorphous SiO₂/largely crystalline HfO₂ with an oxide layer of 50% Be and 50% V, at 10.9×10¹⁴ cations/cm²", "family": "thinner and thicker dipole layers between amorphous silica and largely crystalline hafnia", "design": {"dopant": "V", "codopant": "Be", "share": 50, "cations": 12}, "added_cations_1e14_per_cm2": {"Be": 5.44, "V": 5.44}, "method": "Learned potentials made this structure. NEP89 quenched the two films, and PET-MAD relaxed them, and then, with every mass set to 25 u, melted the middle of the stack at 5000 K, held it at 3200 K for 4.5 ps, cooled it to 1400 K in 9 ps and then to 100 K, and relaxed it. r²SCAN at 500 eV (PAW, Γ point, dipole correction) then relaxed it for up to 12 steps, towards 0.12 eV/Å. Atoms tagged 0 stayed where the potentials put them, and those tagged 2 moved as one body. The undoped stacks' and crystalline oxides' values were calculated beforehand in the DFT code, with the same PAW files. A threshold shift is the vacuum step of a blank, which is the same stack with a layer of HfO₂, less this stack's. The blank's layer has as many cations as this one. What HSE06 adds to the blank is taken from a blank with eight. No cell was tested for whether bonds still join the silica to the hafnia.", "check_against_measurements": "At this dose the method failed its check. With La, Al and Y, mean shifts from the blank were 0.37 V off, where predicting no shift gives 0.29, though the three came out in the measured order. From the stack with no layer, which wasn't the check's zero, they were 0.20 V off. The measured values were interpolated or scaled from other doses, and the other elements and quantities are unchecked at this one. No measured shift was compared for Be. No measured shift was compared for V.", "limits": "There is no silicon channel, gate metal or fixed charge, and the layer was put at the interface by hand. The potentials have no explicit long-range electrostatics. PET-MAD's energies favour large dipoles more than r²SCAN's do, so it probably exaggerates differences between layers. The slab's free faces can set its gap. The melt's height is fixed by an assumed volume for each oxide, which the added thickness mostly repeats.", "note": "This is one small glass. Its step scatters from glass to glass by 0.6 to 1.2 V, depending on the layer, so only the mean of many is a prediction. A state's shares are as the DFT code divides it among the atoms, and another division would give other shares.", "zero_of_the_shifts": "The blank only adds HfO₂ to HfO₂, which should shift nothing, yet its vacuum step lies 0.41 ± 0.05 V from that of the stack with no layer, for an unknown cause. So the zero of these shifts is unsure by about that much, and those from the blank were mostly more negative than the measured ones. This layer's mean shift is negative from the blank and positive from the stack with no layer, so the calculation doesn't show which way it moves a threshold.", "threshold_shift_of_all_cells_V": {"mean": -0.042, "standard_error": 0.078, "cells": 124, "mean_from_the_stack_with_no_layer": 0.357}, "r2SCAN": {"vacuum_step_hafnia_less_silica_eV": -0.017, "slab_gap_eV": 1.54, "highest_filled_state_shares": {"O": 0.96, "Si": 0.0, "Hf": 0.04, "V": 0.0, "Be": 0.0}, "lowest_empty_state_shares": {"O": 0.28, "Si": 0.0, "Hf": 0.01, "V": 0.69, "Be": 0.02}, "threshold_shift_V": -1.012, "largest_force_left_eV_per_angstrom": 0.068, "dopants": {"Be": {"effective_coordination_number": 3.14, "oxygen_bond_angstrom": 1.56, "share_of_its_oxygens_on_Si": 0.44, "share_of_its_oxygens_on_Hf": 0.17}, "V": {"effective_coordination_number": 3.83, "oxygen_bond_angstrom": 1.708, "share_of_its_oxygens_on_Si": 0.09, "share_of_its_oxygens_on_Hf": 0.5}}, "Si_O_Si_bridges": 42, "oxygens_on_one_Si": 12, "O_O_bonds": 0}, "structure_from_the_learned_potentials": {"cell_angstrom": [10.5, 10.5, 30.0], "elements": "O Si O Si O O Si Si O Si O Si O O O O Si O O O O Si Si O O O Si O O O O O Si O O O O Si O O O O Si O O Si Si Si O O O Si O O Si O O O O O O Si Si O O O O O Si Si Si Si O Hf O O Hf O O O Hf Hf O O O Hf O Hf O Hf O O Hf O O O O Hf O O O O O Hf Hf O O Hf Hf O O Hf Hf O Hf O O Hf O O O O O O O O Hf O Hf O Hf O O O O O O Hf O O O Hf Hf Hf V O O O V V O O O O Be O O V O O O O V Be Be V O O O Be Be Be O O O O O", "tags": "001110000111110001010111100110010101011101101011111100110110000000000011112222222112121111212222121111112121222222222121111222211122121211112111111111111111111111111111111111111", "positions_angstrom": [[10.264, 2.8, 5.409], [2.263, 7.018, 6.953], [4.738, 5.338, 12.854], [8.86, 10.077, 10.702], [3.987, 8.184, 10.457], [3.798, 2.827, 8.198], [10.419, 5.594, 7.448], [8.931, 3.667, 5.917], [3.517, 6.931, 5.95], [5.908, 6.267, 13.596], [5.835, 2.12, 9.575], [4.398, 2.847, 9.691], [8.102, 4.216, 11.578], [5.298, 10.408, 10.804], [2.628, 7.058, 8.534], [5.298, 7.05, 7.774], [6.586, 6.3, 8.366], [10.471, 0.135, 10.92], [7.691, 7.498, 8.431], [8.936, 6.549, 10.598], [1.378, 5.684, 6.77], [2.934, 2.275, 12.276], [3.918, 9.636, 11.196], [9.224, 2.55, 9.927], [2.574, 10.326, 10.575], [4.754, 1.205, 6.257], [3.985, 2.627, 6.594], [7.767, 0.429, 9.875], [1.618, 1.578, 12.685], [5.816, 10.239, 8.227], [1.142, 0.468, 6.039], [7.047, 2.058, 13.134], [9.658, 3.0, 8.479], [3.848, 9.533, 12.782], [2.437, 2.69, 6.045], [2.693, 3.944, 12.385], [10.167, 6.987, 8.225], [7.656, 5.714, 11.139], [4.463, 4.331, 10.359], [8.21, 9.582, 12.034], [7.506, 3.908, 5.131], [1.272, 8.184, 10.455], [6.188, 0.527, 9.6], [3.308, 9.922, 7.349], [0.251, 4.128, 11.493], [5.055, 7.336, 6.187], [1.148, 9.772, 10.052], [9.06, 7.462, 9.268], [6.588, 5.729, 9.9], [6.322, 5.369, 14.902], [9.368, 8.966, 9.654], [3.737, 5.002, 11.632], [1.452, 8.335, 6.445], [1.031, 9.946, 8.445], [2.634, 7.367, 10.103], [3.449, 2.096, 10.758], [5.306, 8.948, 5.963], [2.691, 6.095, 11.109], [7.059, 6.433, 12.462], [5.923, 6.235, 5.321], [10.247, 4.506, 8.631], [1.723, 9.815, 7.024], [6.281, 4.722, 5.892], [6.855, 5.044, 7.382], [4.933, 3.802, 5.964], [8.547, 2.899, 7.3], [9.44, 5.187, 6.227], [0.447, 2.175, 7.894], [0.943, 2.064, 6.324], [4.836, 10.209, 6.921], [0.488, 6.905, 18.999], [9.43, 3.284, 11.355], [2.072, 6.602, 19.463], [4.927, 3.796, 15.365], [0.593, 6.402, 24.805], [0.588, 8.844, 24.867], [9.343, 2.456, 24.444], [2.339, 6.451, 22.847], [4.089, 6.401, 24.804], [2.34, 1.203, 22.863], [2.339, 7.697, 24.436], [2.453, 4.625, 20.351], [7.556, 5.149, 21.173], [9.339, 9.176, 23.054], [6.741, 7.933, 17.134], [5.842, 2.456, 24.444], [4.03, 0.137, 21.192], [5.19, 3.703, 19.106], [9.516, 5.031, 15.976], [9.218, 9.199, 20.723], [5.837, 6.455, 22.846], [5.999, 5.71, 18.945], [0.592, 5.038, 23.329], [2.34, 3.921, 23.047], [7.591, 8.844, 24.869], [0.59, 3.6, 24.863], [7.594, 0.166, 20.849], [9.34, 7.699, 24.437], [4.318, 7.544, 20.635], [10.164, 5.506, 18.828], [10.279, 7.647, 20.243], [4.248, 1.786, 18.846], [2.371, 9.339, 19.325], [9.4, 4.673, 20.487], [4.09, 10.29, 23.345], [2.25, 2.733, 20.547], [9.343, 6.451, 22.85], [8.414, 1.456, 19.214], [7.591, 10.292, 23.347], [5.842, 3.926, 23.05], [7.592, 1.158, 24.822], [2.341, 2.453, 24.445], [0.59, 10.29, 23.346], [9.344, 3.922, 23.045], [7.594, 5.038, 23.326], [0.594, 1.156, 24.821], [4.088, 8.842, 24.865], [6.221, 6.648, 20.772], [4.092, 1.156, 24.82], [1.23, 1.131, 18.894], [5.761, 4.004, 17.153], [5.364, 7.652, 14.107], [4.378, 4.707, 20.876], [5.841, 9.18, 23.057], [7.594, 3.6, 24.86], [5.841, 1.207, 22.863], [5.84, 7.698, 24.436], [1.568, 5.599, 16.501], [0.834, 9.911, 17.816], [6.566, 2.438, 19.816], [4.09, 5.037, 23.328], [2.339, 9.176, 23.054], [5.791, 1.869, 15.354], [9.341, 1.202, 22.864], [0.49, 10.285, 21.275], [7.588, 6.403, 24.8], [9.51, 10.22, 18.996], [2.146, 0.773, 20.698], [0.668, 4.973, 21.259], [7.537, 8.013, 20.659], [4.09, 3.599, 24.861], [5.648, 6.255, 17.017], [2.544, 1.998, 17.584], [5.626, 0.568, 20.079], [5.744, 1.286, 13.802], [4.048, 5.54, 16.025], [10.489, 10.211, 13.559], [6.156, 10.09, 13.722], [0.421, 5.909, 15.356], [3.427, 7.961, 19.279], [5.043, 9.386, 19.03], [0.639, 2.841, 16.835], [0.874, 5.126, 13.944], [0.255, 7.611, 14.918], [8.535, 2.187, 13.613], [4.09, 7.365, 17.833], [9.442, 2.796, 20.191], [9.592, 3.267, 16.391], [10.094, 10.11, 16.226], [8.546, 2.735, 17.612], [2.299, 0.287, 16.757], [9.067, 2.489, 14.977], [9.964, 9.224, 14.792], [4.938, 9.026, 13.694], [2.892, 4.773, 16.816], [5.995, 9.482, 17.517], [3.168, 3.241, 16.043], [8.323, 8.913, 14.569], [9.479, 2.026, 12.422], [7.565, 9.435, 13.357], [1.156, 4.466, 12.596], [0.253, 0.904, 12.503], [0.558, 7.91, 17.757], [4.255, 2.144, 13.273], [6.874, 0.376, 18.174], [5.055, 9.874, 16.297], [3.145, 4.235, 18.405]]}, "structure_after_r2SCAN": {"cell_angstrom": [10.5, 10.5, 30.0], "elements": "O Si O Si O O Si Si O Si O Si O O O O Si O O O O Si Si O O O Si O O O O O Si O O O O Si O O O O Si O O Si Si Si O O O Si O O Si O O O O O O Si Si O O O O O Si Si Si Si O Hf O O Hf O O O Hf Hf O O O Hf O Hf O Hf O O Hf O O O O Hf O O O O O Hf Hf O O Hf Hf O O Hf Hf O Hf O O Hf O O O O O O O O Hf O Hf O Hf O O O O O O Hf O O O Hf Hf Hf V O O O V V O O O O Be O O V O O O O V Be Be V O O O Be Be Be O O O O O", "tags": "001110000111110001010111100110010101011101101011111100110110000000000011112222222112121111212222121111112121222222222121111222211122121211112111111111111111111111111111111111111", "positions_angstrom": [[10.264, 2.8, 5.409], [2.263, 7.018, 6.953], [4.638, 5.49, 12.73], [8.824, 10.079, 10.691], [3.912, 8.15, 10.548], [3.798, 2.827, 8.198], [10.419, 5.594, 7.448], [8.931, 3.667, 5.917], [3.517, 6.931, 5.95], [5.802, 6.321, 13.558], [5.812, 2.111, 9.595], [4.377, 2.842, 9.7], [8.084, 4.23, 11.561], [5.27, 10.362, 10.782], [2.628, 7.058, 8.534], [5.298, 7.05, 7.774], [6.586, 6.3, 8.366], [10.432, 0.14, 10.916], [7.691, 7.498, 8.431], [8.908, 6.566, 10.603], [1.378, 5.684, 6.77], [2.898, 2.291, 12.296], [3.872, 9.642, 11.215], [9.214, 2.553, 9.92], [2.548, 10.329, 10.543], [4.754, 1.205, 6.257], [3.985, 2.627, 6.594], [7.75, 0.442, 9.852], [1.577, 1.587, 12.683], [5.816, 10.239, 8.227], [1.142, 0.468, 6.039], [6.97, 2.058, 13.005], [9.658, 3.0, 8.479], [3.774, 9.635, 12.799], [2.437, 2.69, 6.045], [2.654, 3.957, 12.37], [10.167, 6.987, 8.225], [7.626, 5.73, 11.151], [4.408, 4.344, 10.319], [8.115, 9.57, 11.987], [7.506, 3.908, 5.131], [1.216, 8.197, 10.45], [6.165, 0.521, 9.609], [3.308, 9.922, 7.349], [0.229, 4.148, 11.467], [5.055, 7.336, 6.187], [1.11, 9.785, 10.052], [9.058, 7.467, 9.27], [6.565, 5.739, 9.901], [6.105, 5.399, 14.868], [9.351, 8.976, 9.641], [3.654, 5.024, 11.57], [1.452, 8.335, 6.445], [1.031, 9.946, 8.445], [2.568, 7.366, 10.105], [3.456, 2.092, 10.792], [5.306, 8.948, 5.963], [2.541, 6.042, 11.031], [7.024, 6.423, 12.481], [5.923, 6.235, 5.321], [10.247, 4.506, 8.631], [1.723, 9.815, 7.024], [6.281, 4.722, 5.892], [6.855, 5.044, 7.382], [4.933, 3.802, 5.964], [8.547, 2.899, 7.3], [9.44, 5.187, 6.227], [0.447, 2.175, 7.894], [0.943, 2.064, 6.324], [4.836, 10.209, 6.921], [0.082, 7.074, 18.977], [9.411, 3.302, 11.343], [1.674, 6.762, 19.422], [4.77, 3.866, 15.467], [0.199, 6.601, 24.791], [0.194, 9.043, 24.852], [8.948, 2.655, 24.43], [1.945, 6.65, 22.832], [3.694, 6.6, 24.789], [1.946, 1.403, 22.848], [1.945, 7.896, 24.421], [2.075, 4.815, 20.358], [7.141, 5.344, 21.15], [8.945, 9.375, 23.039], [6.351, 8.146, 17.101], [5.448, 2.655, 24.43], [3.648, 0.301, 21.171], [4.828, 3.903, 19.165], [9.314, 5.068, 15.833], [8.834, 9.397, 20.721], [5.442, 6.654, 22.831], [5.598, 5.916, 18.964], [0.198, 5.238, 23.314], [1.946, 4.121, 23.033], [7.197, 9.043, 24.854], [0.196, 3.8, 24.849], [7.207, 0.342, 20.816], [8.946, 7.899, 24.422], [3.918, 7.75, 20.574], [9.754, 5.678, 18.811], [9.876, 7.832, 20.213], [3.908, 1.942, 18.858], [1.974, 9.481, 19.318], [9.002, 4.892, 20.505], [3.696, 10.49, 23.33], [1.908, 2.926, 20.53], [8.949, 6.651, 22.835], [8.027, 1.662, 19.214], [7.197, 10.491, 23.332], [5.448, 4.126, 23.035], [7.197, 1.358, 24.807], [1.946, 2.653, 24.43], [0.196, 10.49, 23.331], [8.95, 4.121, 23.031], [7.199, 5.237, 23.312], [0.199, 1.356, 24.807], [3.694, 9.041, 24.85], [5.824, 6.858, 20.787], [3.697, 1.355, 24.806], [0.891, 1.305, 18.887], [5.517, 4.154, 17.24], [5.305, 7.738, 14.036], [3.995, 4.922, 20.9], [5.447, 9.379, 23.043], [7.2, 3.8, 24.845], [5.447, 1.407, 22.848], [5.445, 7.897, 24.421], [1.332, 5.661, 16.51], [0.442, 10.068, 17.843], [6.203, 2.593, 19.798], [3.696, 5.237, 23.314], [1.945, 9.376, 23.039], [5.856, 2.044, 15.335], [8.947, 1.402, 22.849], [0.108, 10.474, 21.252], [7.194, 6.603, 24.785], [9.133, 10.422, 18.982], [1.77, 0.969, 20.713], [0.286, 5.156, 21.239], [7.138, 8.21, 20.641], [3.695, 3.798, 24.846], [5.301, 6.442, 17.046], [2.242, 2.083, 17.572], [5.23, 0.718, 20.047], [5.706, 1.372, 13.826], [3.811, 5.625, 15.994], [10.374, 10.228, 13.536], [6.097, 10.166, 13.752], [0.259, 5.942, 15.296], [3.023, 8.116, 19.216], [4.615, 9.595, 18.923], [0.385, 2.924, 16.774], [0.817, 5.18, 13.903], [0.131, 7.653, 14.928], [8.438, 2.183, 13.54], [3.7, 7.528, 17.761], [9.034, 3.024, 20.162], [9.342, 3.324, 16.314], [9.806, 10.188, 16.165], [8.281, 2.847, 17.543], [1.952, 0.376, 16.774], [8.865, 2.459, 14.937], [9.813, 9.245, 14.768], [4.841, 9.132, 13.752], [2.67, 4.851, 16.812], [5.604, 9.701, 17.434], [2.984, 3.311, 16.078], [8.204, 8.854, 14.487], [9.452, 2.051, 12.41], [7.442, 9.433, 13.306], [1.127, 4.514, 12.571], [0.208, 0.923, 12.523], [0.18, 8.068, 17.731], [4.183, 2.181, 13.335], [6.504, 0.544, 18.107], [4.729, 10.101, 16.143], [2.859, 4.412, 18.42]]}, "run_times": ["melt and quench of 2 cells with the learned potential PET-MAD, 64 runs (177 atoms): 2,160 to 5,797 s each on 4 vCPUs (AMD EPYC, Intel Xeon).", "r²SCAN relaxation, 128 runs (177 atoms): 133 to 955 s each on 16 vCPUs (AMD EPYC, Intel Xeon).", "HSE06 single point, 4 runs (177 atoms): 702 to 1,275 s each on 16 vCPUs (AMD EPYC, Intel Xeon)."]}